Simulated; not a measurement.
{"property": "core-level binding energies and their shifts (XPS)", "surface": "aminated monoclinic HfO₂(001), with 3.8 bridging NH₂ and 3.8 bridging OH per nm²", "species": "H2O (water), adsorbed whole. Its O is bonded to 1 Hf of the surface. It donates 1 hydrogen bond.", "structure_from": "r²SCAN+rVV10 in our DFT code relaxed it, after a search with a learned potential. It's the lowest structure found in which the adsorbate stays whole, but the search also met a lower product of a reaction. In that functional it lies at -0.89 eV from the clean slab and the free adsorbate.", "series": ["Core levels after adsorption of the hydrides of C, N, O and F on aminated monoclinic HfO₂(001), with 3.8 bridging NH₂ and 3.8 bridging OH per nm², changing the element", "Core levels after adsorption of water and the alcohols, ROH, on aminated monoclinic HfO₂(001), with 3.8 bridging NH₂ and 3.8 bridging OH per nm², changing the group R", "Core levels after adsorption of OHx on aminated monoclinic HfO₂(001), with 3.8 bridging NH₂ and 3.8 bridging OH per nm², changing the number of H", "Core levels after adsorption of oxidants on aminated monoclinic HfO₂(001), with 3.8 bridging NH₂ and 3.8 bridging OH per nm², changing the oxidant", "Core levels after adsorption of H2O on monoclinic HfO₂(001), changing how the surface is ended"], "slab": "The slab was cut from the bulk crystal, with 4 trilayers, of which the lowest is held. NH₃ was split on it, at places that were sought with the learned potential PET-MAD and ranked in r²SCAN+rVV10. Its back has the same ending, which is held too. Here its cell has 26 H, 8 N, 65 O and 32 Hf in all, on 1.06 nm², which makes 0.95 of the added species per nm². The clean face is metastable, as a rearranged form of a slab of 128 atoms lies about 0.5 eV lower in r²SCAN+rVV10.", "definition": "A binding energy is the energy that takes one electron out of that atom's core shell, with the other electrons relaxed and the nuclei held, as in the main line of an X-ray photoelectron spectrum (XPS). It counts from the clean face's vacuum level, with the substrate's own lines held where they are on the clean face, as spectra are aligned in practice. A measured spectrum counts from the sample's Fermi level, and so lies several eV lower, so it's the distances between the lines here, the substrate's included, that compare with one. A shift is this line less the other, so that a positive one is a higher binding energy. Its initial-state part is the change in the depth of the shell's Kohn–Sham level without a hole, and its final-state part is the rest, which is negative where the hole is better screened. Satellites, multiplets and vibrations are left out.", "method": "Plane-wave PAW DFT in VASP 6.6.1, in r²SCAN, HSE06 and PBEsol, all on that one structure, with a cutoff of 450 eV, real-space projectors, Gaussian smearing of 0.05 eV, the Γ point, and the Coulomb kernel cut off across the vacuum. The PAW files are H, N_GW, O and Hf_sv_GW. Each energy is the difference of two self-consistent total energies, with and without the hole (ΔSCF). The hole is spherical and has no spin, and the rest of the core is frozen. The runs have no spin. The electron leaves the slab. Our own classical correction turns the thin slab, with a hole in every cell, into a thick solid with one hole. It treats the hole as a charge in a layered dielectric (after Komsa and Pasquarello, Phys. Rev. Lett. 110, 095505, 2013), whose permittivity is the slab's own answer to a field in r²SCAN. With a hole the bands' fillings are held, with few or no empty bands, so VASP's warnings of too few bands and of their order are expected. The energy is minimised until a step gains under 3 meV, or for at most 16 steps (twice, if those still gain over 30), in PBEsol from the ground state's orbitals, and then in each other functional from the last one's. That aims at the state which grows out of the ground state, though where the hole pulls an empty level down, electrons can drift into it. Charges are Bader's, from critic2, and count the hole's own. They're only a rough guide to a shift, since a hole makes its atom's basin swell, and the border between two atoms of one element moves easily. So a species' gain of Bader electrons overstates what the hole draws from the slab, most of all where its atom is bonded to the surface. A bond here is a distance within about 0.4 Å of the sum of two covalent radii.", "scale": "The calculation gives only differences, so each functional is made to match one measured line of each element, which no shift depends on: O 1s at 539.9 eV in H2O gas (as given by Ozaki et al., 2016); Hf 4f7/2 at 14.2 eV from the Fermi level in hafnium (as given by the X-Ray Data Booklet), with HSE06 made to match r²SCAN on HfCl4 gas instead. ", "known_errors": "Our lab check was on OH, water and small molecules on oxides, half of them on TiO₂. r²SCAN missed 14 measured shifts between two lines of one element in one sample by 0.30 eV on average, or 11% of their mean size (HSE06 by 0.31 eV and PBEsol by 0.29 eV), and by 1.1 at most, and had the right sign in 14 of the 14 of 0.2 eV or more. It missed 4 distances between lines of unlike elements by 0.34 eV on average, or 0.16% (HSE06 by 0.26 eV and PBEsol by 0.53 eV), and by 0.5 at most. That met our own marks. It had no case like this one, with such a species on this sort of substrate, so these values' errors may be larger. A transition metal's own line in a compound is less sure: r²SCAN missed 6 measured shifts of Ti, Cr, Fe and Co between gases by 0.45 eV on average, or 18% (HSE06 by 0.30 eV). The scale of Hf is set in a metallic crystal, and carries over to other materials less well. On such scales r²SCAN's binding energies of gases were off from measurements by -0.1 to +0.1 eV for Sn, -1.2 to -0.3 eV for Ti, -1.1 to -0.3 eV for Cr, +0.3 to +0.4 eV for Fe and +0.2 to +0.9 eV for Co (at most 0.3%), and no other element was tested. A distance between such a line and another element's has that error too, and shifts between like compounds should be surer. On the molecules by which we chose the PAW files, r²SCAN's shifts differed on average from those of all-electron PySCF, whose whole core relaxes, by 0.03 eV for O (2%; 8 molecules; 0.05 eV in the final-state part alone) and 0.04 eV for Hf (2%; 3 molecules; 0.25 eV in the final-state part alone). In tests on a few insulators and semiconductors, a line moved by 0.03 eV on average and 0.16 at most with the holes twice as far apart, at the same coverage (21 holes, in PBEsol); by 0.03 eV on average and 0.10 at most with a thicker slab (9 holes, in PBEsol); by 0.01 eV on average and 0.08 at most with a finer k-mesh (15 holes, in PBEsol); by 0.03 eV on average and 0.13 at most with a cutoff of 600 eV and exact projectors (9 holes, in r²SCAN). Between our thin slabs of one compound, the distance of the substrate's own lines from each other varies by up to about 0.4 eV (0.7 in SrTiO₃). No shift of a surface species from a free molecule was checked against measurements, and such a one also has the error of the face's vacuum level. The lines are for this coverage, and include the field of the species in the other cells. In three PBEsol tests outside metals, a quarter of the coverage moved a line by 0.14 to 0.37 eV, or 14 to 27% of the species' change to the vacuum level. A line also depends on its structure: bonds 0.02 Å shorter moved one molecule's Hf 4f by 0.22 eV.", "substrate": {"about": "Its own lines are of a hole on one atom near the clean slab's middle, which is only 5 Å under its outermost atoms, moved by their initial-state shifts to the mean of that element's atoms there.", "binding_energy_eV": {"Hf 4f7/2": {"r²SCAN": 20.8, "HSE06": 20.77, "PBEsol": 20.41}, "O 1s": {"r²SCAN": 534.71, "HSE06": 534.7, "PBEsol": 534.81}}, "standard_deviation_of_those_atoms'_levels_in_r²SCAN_eV": {"Hf": 0.02, "O": 0.16}, "electronic_permittivity_in_the_slab's_middle_in_r²SCAN": 4.3, "change_of_the_vacuum_level_from_the_clean_face's_in_r²SCAN_eV": -0.41}, "lines": [{"line": "O 1s", "atom": "O1", "which_is": "O in H2O, bonded to 2 H, and to Hf of the surface", "atoms_like_it_with_itself": 1, "bond_lengths_ang": {"H": [0.96, 0.99], "surface Hf": [2.41]}, "hydrogen_bonds": ["donated to O, 1.83 Å from the H"], "height_over_the_clean_face's_outermost_heavy_atom_ang": 0.8, "binding_energy_eV": {"r²SCAN": 538.63, "HSE06": 538.64, "PBEsol": 538.51}, "shifts": [{"from": "the substrate's own line", "eV": {"r²SCAN": 3.92, "HSE06": 3.95, "PBEsol": 3.69}, "initial-state_part_in_r²SCAN_eV": 1.96, "final-state_part_in_r²SCAN_eV": 1.96}, {"from": "free H2O's O bonded to 2 H", "eV": {"r²SCAN": -1.27, "HSE06": -1.26, "PBEsol": -1.39}, "initial-state_part_in_r²SCAN_eV": 1.09, "final-state_part_in_r²SCAN_eV": -2.36}], "in_r²SCAN": {"bader_charge_without_and_with_the_hole_e": [-1.34, -0.85], "species'_gain_of_bader_electrons_with_the_hole": 0.19, "correction_for_the_hole's_images_already_included_eV": 3.22}}, {"line": "Hf 4f7/2", "atom": "Hf2", "which_is": "surface Hf bonded to 5 O and N, and to O of the species", "atoms_like_it_with_itself": 1, "bond_lengths_ang": {"O": [1.99, 2.07, 2.1, 2.17, 2.23], "N": [2.21], "species O": [2.41]}, "height_over_the_clean_face's_outermost_heavy_atom_ang": -1.2, "binding_energy_eV": {"r²SCAN": 20.68, "HSE06": 20.65, "PBEsol": 20.3}, "shifts": [{"from": "the substrate's own line", "eV": {"r²SCAN": -0.12, "HSE06": -0.12, "PBEsol": -0.11}, "initial-state_part_in_r²SCAN_eV": -0.31, "final-state_part_in_r²SCAN_eV": 0.19}], "in_r²SCAN": {"bader_charge_without_and_with_the_hole_e": [2.61, 2.75], "correction_for_the_hole's_images_already_included_eV": 2.96}}], "agreement_of_the_functionals": {"shifts_whose_sign_they_agree_on": 3, "shifts_whose_sign_they_disagree_on": 0, "their_mean_span": "0.13 eV, or 7% of the shifts' mean size"}, "clean_face's_top_atoms'_binding_energies_in_r²SCAN_eV": ["Hf bonded to 5 O and N, 1.3 Å deep: 20.60", "O bonded to H and 2 Hf, 0.9 Å deep: 535.74", "Hf bonded to 6 O and N, 1.6 Å deep: 20.81", "O bonded to 2 Hf, 0.4 Å deep: 534.07", "O bonded to 3 Hf, 1.8 Å deep: 534.58", "O bonded to 4 Hf, 2.9 Å deep: 535.05"], "structure": {"about": "In Å, with z along the outward normal. The atoms with lines are numbered, and the rest of the species and the slab's nearest atoms follow.", "cell_ang": [[10.179, 0.0, 0.0], [0.0, 10.368, 0.0], [0.0, 0.0, 24.0]], "atoms": ["O1 0.00 0.00 0.00", "Hf2 -1.05 -0.86 -1.99", "H 0.98 0.03 -0.15", "H -0.16 -0.57 0.76", "O 2.51 0.07 -1.16", "H 1.44 -1.23 -1.47", "O -2.61 0.08 -1.18", "O 0.16 0.70 -2.61", "O -1.60 -2.35 -3.37", "O 0.81 -1.94 -1.75", "N -1.84 -2.47 -0.71", "O -2.10 0.16 -3.68", "H -1.15 1.98 -0.45", "H -3.69 -1.12 -1.37", "H -2.41 -2.20 0.09", "H -1.21 -3.20 -0.39", "H 2.71 -2.24 0.05", "Hf 1.96 1.65 -2.37", "Hf -3.15 1.63 -2.33", "N -1.82 2.67 -0.77", "Hf -3.11 -3.54 -2.32", "Hf -0.52 1.27 -4.60", "O -4.31 -1.86 -1.63", "H 2.77 2.97 0.04", "N 3.25 -2.51 -0.76", "Hf -2.73 -1.35 -5.02", "N 3.28 2.67 -0.79", "H 3.96 1.98 -0.48"]}, "run_times": ["the ground state of a slab in VASP, in PBEsol and then r²SCAN and then HSE06, with its answer to a field (131 atoms): 2,224 s on 16 vCPUs (Intel Xeon).", "a core hole of a slab in VASP, in PBEsol and then r²SCAN and then HSE06, 2 runs (131 atoms): 1,422 to 1,622 s each on 16 vCPUs (AMD EPYC, Intel Xeon)."]}